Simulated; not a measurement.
{"property": "core-level binding energies and their shifts (XPS)", "surface": "bare C54-TiSi₂(001)", "species": "EtOH (ethanol), adsorbed whole. Its O is bonded to 1 Ti of the surface.", "structure_from": "r²SCAN+rVV10 in our DFT code relaxed it, after a search with a learned potential. It's the lowest structure found in which the adsorbate stays whole, and its reactions, which may lead lower, weren't searched for. In that functional it lies at -1.24 eV from the clean slab and the free adsorbate.", "series": ["Core levels after adsorption of water and the alcohols, ROH, on bare C54-TiSi₂(001), changing the group R", "Core levels after adsorption of ethyl compounds, EtX, on bare C54-TiSi₂(001), changing the head group X", "Core levels after adsorption of EtOH on bare silicides and aluminides, changing the compound"], "slab": "The slab was cut from the bulk crystal, with 4 atomic layers. The lowest 2 are held at the bulk's places. Here its cell has 32 Ti, 64 Si, 2 C, O and 6 H in all, on 1.57 nm², which makes 0.64 of the added species per nm². This four-layer slab takes a slight (2×1) distortion, which is calculated and not a measured one. The clean face is metastable, as a rearranged form of a slab of 96 atoms lies about 1.1 eV lower in r²SCAN+rVV10.", "definition": "A binding energy is the energy that takes one electron out of that atom's core shell, with the other electrons relaxed and the nuclei held, as in the main line of an X-ray photoelectron spectrum (XPS). It counts from the Fermi level. For a shift from a gas, the clean face's work function is added. A shift is this line less the other, so that a positive one is a higher binding energy. Its initial-state part is the change in the depth of the shell's Kohn–Sham level without a hole, and its final-state part is the rest, which is negative where the hole is better screened. Satellites, multiplets and vibrations are left out.", "method": "Plane-wave PAW DFT in VASP 6.6.1, in r²SCAN, RPBE and PBEsol, all on that one structure, with a cutoff of 450 eV, real-space projectors, Gaussian smearing of 0.15 eV, a Γ-centred 3×3 mesh, and the Coulomb kernel cut off across the vacuum. The PAW files are Ti_sv, Si_GW, C, O and H. Each energy is the difference of two self-consistent total energies, with and without the hole (ΔSCF). The hole is spherical and has no spin, and the rest of the core is frozen. The runs have no spin. The electron goes to the Fermi level. Our own classical correction, for a charge and its mirror image with the calculated dipole, takes out the repulsion of the hole's periodic images. Charges are Bader's, from critic2, and count the hole's own. They're only a rough guide to a shift, since a hole makes its atom's basin swell, and the border between two atoms of one element moves easily. So a species' gain of Bader electrons overstates what the hole draws from the slab, most of all where its atom is bonded to the surface. A bond here is a distance within about 0.4 Å of the sum of two covalent radii.", "scale": "The calculation gives only differences, so each functional is made to match one measured line of each element, which no shift depends on: O 1s at 539.9 eV in H2O gas (as given by Ozaki et al., 2016); C 1s at 290.84 eV in CH4 gas (as given by Wang and Chong, 2025); Ti 2p3/2 at 453.8 eV from the Fermi level in titanium (as given by the X-Ray Data Booklet); Si 2p3/2 at 107.1 eV in SiH4 gas (our estimate from the 107.3 eV that Ozaki et al., 2016 give for Si 2p, which we take for the doublet's centre).", "known_errors": "Our lab check was on faces of metals, clean and with atoms or small molecules. r²SCAN missed 19 measured shifts of the substrate's own top atoms by 0.07 eV on average, or 20% of their mean size (RPBE by 0.06 eV and PBEsol by 0.06 eV), and by 0.1 at most, and had the right sign in 15 of the 15 of 0.2 eV or more. It missed 34 binding energies by 0.20 eV on average, or 0.05% (RPBE by 0.26 eV and PBEsol by 0.27 eV), and by 0.7 at most. In a change of those from one species or surface to another it missed by 0.29 eV, or 23% of the changes' mean size. That met our own marks. It had no case like this one, with such a species on this sort of substrate, so these values' errors may be larger. The scale of Ti is set in a metallic crystal, and carries over to other materials less well. On such scales r²SCAN's binding energies of gases were off from measurements by -0.1 to +0.1 eV for Sn, -1.2 to -0.3 eV for Ti, -1.1 to -0.3 eV for Cr, +0.3 to +0.4 eV for Fe and +0.2 to +0.9 eV for Co (at most 0.3%), and no other element was tested. A distance between such a line and another element's has that error too, and shifts between like compounds should be surer. On the molecules by which we chose the PAW files, r²SCAN's shifts differed on average from those of all-electron PySCF, whose whole core relaxes, by 0.03 eV for O (2%; 8 molecules; 0.05 eV in the final-state part alone), 0.05 eV for C (1%; 10 molecules; 0.03 eV in the final-state part alone), 0.09 eV for Ti (3%; 3 molecules; 0.10 eV in the final-state part alone) and 0.18 eV for Si (7%; 6 molecules; 0.11 eV in the final-state part alone). In tests on Al, Cu or Ru, a line moved by 0.02 eV on average and 0.07 at most with the holes twice as far apart, at the same coverage (6 holes, in PBEsol); by 0.01 eV on average and 0.02 at most with a finer k-mesh (6 holes, in PBEsol); by 0.04 eV on average and 0.14 at most with a cutoff of 600 eV and exact projectors (6 holes, in r²SCAN). At the top of a tall species the holes' distance moved one by 0.11 eV. No thicker slab of a metal was tested. No shift of a surface species from a free molecule was checked against measurements, and such a one also has the error of the face's vacuum level. The lines are for this coverage, and include the field of the species in the other cells. In three PBEsol tests outside metals, a quarter of the coverage moved a line by 0.14 to 0.37 eV, or 14 to 27% of the species' change to the vacuum level. A line also depends on its structure: bonds 0.02 Å shorter moved one molecule's Hf 4f by 0.22 eV.", "substrate": {"about": "Its own lines are of a hole in a supercell of 108 atoms of the bulk crystal, at the slab's calculated lattice. The scales' crystals have lattices of their own, so even a pure metal's line can differ a little from the one that sets its scale.", "binding_energy_eV": {"Ti 2p3/2": {"r²SCAN": 453.35, "RPBE": 453.39, "PBEsol": 453.36}, "Si 2p3/2": {"r²SCAN": 98.97, "RPBE": 99.08, "PBEsol": 99.16}}, "clean_face's_work_function_eV": {"r²SCAN": 3.76, "RPBE": 3.66, "PBEsol": 3.84}, "work_function_with_the_species_in_r²SCAN_eV": 3.18}, "lines": [{"line": "O 1s", "atom": "O1", "which_is": "O in EtOH, bonded to H and C, and to Ti of the surface", "atoms_like_it_with_itself": 1, "bond_lengths_ang": {"H": [0.97], "C": [1.45], "surface Ti": [2.14]}, "height_over_the_clean_face's_outermost_heavy_atom_ang": 2.2, "binding_energy_eV": {"r²SCAN": 534.17, "RPBE": 534.04, "PBEsol": 534.09}, "shifts": [{"from": "free EtOH's O bonded to H and C", "eV": {"r²SCAN": -0.83, "RPBE": -1.03, "PBEsol": -0.89}, "initial-state_part_in_r²SCAN_eV": 2.15, "final-state_part_in_r²SCAN_eV": -2.98}], "in_r²SCAN": {"bader_charge_without_and_with_the_hole_e": [-1.26, null], "species'_gain_of_bader_electrons_with_the_hole": 0.49, "correction_for_the_hole's_images_already_included_eV": -0.02}}, {"line": "C 1s", "atom": "C2", "which_is": "C in EtOH, bonded to 2 H, O and C", "atoms_like_it_with_itself": 1, "bond_lengths_ang": {"H": [1.09, 1.09], "O": [1.45], "C": [1.51]}, "height_over_the_clean_face's_outermost_heavy_atom_ang": 3.2, "binding_energy_eV": {"r²SCAN": 287.52, "RPBE": 287.37, "PBEsol": 287.32}, "shifts": [{"from": "free EtOH's C bonded to 2 H, O and C", "eV": {"r²SCAN": -1.06, "RPBE": -1.23, "PBEsol": -1.19}, "initial-state_part_in_r²SCAN_eV": 1.29, "final-state_part_in_r²SCAN_eV": -2.35}], "in_r²SCAN": {"bader_charge_without_and_with_the_hole_e": [0.47, -0.61], "species'_gain_of_bader_electrons_with_the_hole": 0.47, "correction_for_the_hole's_images_already_included_eV": -0.05}}, {"line": "C 1s", "atom": "C3", "which_is": "C in EtOH, bonded to 3 H and C", "atoms_like_it_with_itself": 1, "bond_lengths_ang": {"H": [1.09, 1.09, 1.09], "C": [1.51]}, "height_over_the_clean_face's_outermost_heavy_atom_ang": 3.8, "doubt": "With a hole in every cell the work function is under 2 eV, so the species probably draws too many electrons. In one such test, putting the holes twice as far apart cut those by 30%, and the line by 0.11 eV.", "binding_energy_eV": {"r²SCAN": 286.18, "RPBE": 286.09, "PBEsol": 286.03}, "shifts": [{"from": "free EtOH's C bonded to 3 H and C", "eV": {"r²SCAN": -0.8, "RPBE": -0.96, "PBEsol": -0.9}, "initial-state_part_in_r²SCAN_eV": 1.07, "final-state_part_in_r²SCAN_eV": -1.87}], "in_r²SCAN": {"bader_charge_without_and_with_the_hole_e": [0.04, -1.14], "species'_gain_of_bader_electrons_with_the_hole": 0.4, "correction_for_the_hole's_images_already_included_eV": -0.07}}, {"line": "Ti 2p3/2", "atom": "Ti4", "which_is": "surface Ti bonded to 8 Si, and to O of the species", "atoms_like_it_with_itself": 1, "bond_lengths_ang": {"Si": "2.58 to 2.89", "species O": [2.14]}, "height_over_the_clean_face's_outermost_heavy_atom_ang": 0.0, "binding_energy_eV": {"r²SCAN": 454.07, "RPBE": 454.05, "PBEsol": 454.03}, "shifts": [{"from": "the substrate's own line", "eV": {"r²SCAN": 0.72, "RPBE": 0.66, "PBEsol": 0.67}, "initial-state_part_in_r²SCAN_eV": 1.06, "final-state_part_in_r²SCAN_eV": -0.34}], "in_r²SCAN": {"bader_charge_without_and_with_the_hole_e": [1.34, 0.94], "correction_for_the_hole's_images_already_included_eV": 0.0}}], "agreement_of_the_functionals": {"shifts_whose_sign_they_agree_on": 4, "shifts_whose_sign_they_disagree_on": 0, "their_mean_span": "0.15 eV, or 17% of the shifts' mean size"}, "clean_face's_top_atoms'_binding_energies_in_r²SCAN_eV": ["Ti bonded to 8 Si, 0.1 Å deep: 453.74", "Ti bonded to 10 Si, 2.2 Å deep: 453.35", "Ti bonded to 10 Si, 2.1 Å deep: 453.68"], "structure": {"about": "In Å, with z along the outward normal. The atoms with lines are numbered, and the rest of the species and the slab's nearest atoms follow.", "cell_ang": [[12.547, 0.0, 0.0], [-1.763, 12.492, 0.0], [0.0, 0.0, 22.0]], "atoms": ["O1 0.00 0.00 0.00", "C2 -1.01 -0.09 1.03", "C3 -1.34 1.26 1.60", "Ti4 -0.02 -0.04 -2.13", "H -1.70 1.93 0.82", "H -0.46 1.71 2.07", "H -2.12 1.16 2.37", "H -0.65 -0.79 1.79", "H -1.87 -0.54 0.53", "H 0.78 0.47 0.32", "Si -0.44 1.27 -4.32", "Si 0.84 -2.50 -2.27", "Si 0.49 -1.33 -4.37", "Si 1.90 1.91 -2.18", "Si -2.74 0.66 -2.27", "Si 2.76 -0.47 -2.19", "Si -0.88 2.67 -2.18", "Si -1.70 -2.39 -2.26", "Ti -2.20 -0.86 -4.30", "Ti 2.29 0.71 -4.40"]}, "run_times": ["the ground state of a slab in VASP, in PBEsol and then RPBE and then r²SCAN (105 atoms): 2,789 s on 16 vCPUs (AMD EPYC).", "a core hole of a slab in VASP, in PBEsol and then RPBE and then r²SCAN, 4 runs (105 atoms): 3,151 to 4,668 s each on 16 vCPUs (AMD EPYC, Intel Xeon)."]}